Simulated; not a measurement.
{"material": "amorphous Hf₅₆Al₂₄Y₂₀ oxynitride with 17% N", "family": "amorphous high-κ oxides", "design": {"base": "Hf", "second": "Al", "second_percent": 24, "third": "Y", "third_percent": 20, "fourth": null, "fourth_percent": 0, "nitrogen": 17}, "nominal_atomic_percent": {"Al": 9.09, "Hf": 21.21, "N": 10.56, "O": 51.57, "Y": 7.57}, "method": "One cell of this glass, which learned potentials quenched from the melt and DFT then relaxed. One cell's values scatter about the glass's. Springs kept the hot anions from pairing. So fast a quench leaves more disorder than a real glass has, and the composition may really crystallise or unmix. VASP then calculated the cells in r²SCAN+rVV10 at one k-point, without spin. A learned potential proposes how the ions follow a strain or a field, and directions in which it slides are pinned. That can leave one cell's modulus a fifth too high. The moduli are Voigt's averages, an upper bound. Neighbours are counted within 1.32 times the cation's usual distance to its three nearest anions, and their means are over the cations. The mean bond length averages each kind of bond's median. The formation energy is from the elements' crystals and molecules, with no correction. The electrons' responses are plain r²SCAN's. The spectrum is of independent electrons on a finer mesh, with the empty bands raised by HSE06's shift. Tauc's line is fitted where α is 30,000 to 200,000 per cm, and no gap is given where it ends well below the cells' lowest transitions. The index is at 633 nm, from ε∞ in a finite field, with that spectrum's dispersion.", "check_against_measurements": {"summary": "Against measurements on dense films and bulk glasses of oxides and oxynitrides, this method's mean error, and its root-mean-square error in a change, were: density 1% low and 5% (45 cases); Young's modulus 18% low and 21% (29 cases); index 1% high and 3% (34 cases); dielectric constant κ 3% low and 37% (76 cases); Tauc gap 13% low and 23% (31 cases, and 1 with no value). Over amorphous materials of all sorts, they were 1% high and 2% for 50 bond lengths, and 1% high and 13% for 53 coordination numbers. No formation energy or thermal conductivity was compared.", "properties": {"density": {"bar": "met", "least_change_taken_as_resolved": "12%"}, "Young's modulus": {"bar": "missed, with an error in a change of 21% (23% among films), against a bar of 11% and 64% for predicting no change", "least_change_taken_as_resolved": "26%"}, "refractive index": {"bar": "missed, with an error in a change of 4.1% among films, against a bar of 3.5% and 19% for predicting no change", "least_change_taken_as_resolved": "7%"}, "dielectric constant κ": {"bar": "missed, with an error in a change of 37% (45% among films), against a bar of 15% and 90% for predicting no change", "least_change_taken_as_resolved": "57%"}, "Tauc gap": {"bar": "missed, with an error in a change of 23%, against a bar of 9% and 39% for predicting no change", "least_change_taken_as_resolved": "26%"}, "mean bond length": {"bar": "missed, with an error in a change of 2.7% among films, against a bar of 2% and 22% for predicting no change", "least_change_taken_as_resolved": "4%"}, "mean coordination number": {"bar": "missed, with an error in a change of 13% (15% among films), against a bar of 10% and 69% for predicting no change", "least_change_taken_as_resolved": "17%"}}}, "atoms_in_the_cell": {"Al": 9, "Hf": 21, "N": 10, "O": 51, "Y": 7}, "density_g_per_cm3": 7.501, "youngs_modulus_gpa": 137.444, "mean_coordination": 5.676, "mean_bond_length_angstrom": 2.108, "formation_energy_ev_per_atom": -3.293, "static_dielectric_constant": 19.48, "refractive_index": 2.095, "tauc_gap_ev": 4.461, "bulk_modulus_gpa": 116.517, "shear_modulus_gpa": 52.725, "electronic_dielectric_constant": 4.231, "hse06_gap_between_levels_at_gamma_ev": 4.2, "failures": [], "structure_from_the_learned_potential": {"cubic_cell_side_angstrom": 10.733, "positions_angstrom": {"Al": [[6.357, 4.089, 4.756], [4.23, 6.764, 9.494], [0.817, 4.632, 0.489], [7.989, 2.618, 6.53], [5.397, 7.703, 3.033], [1.056, 6.12, 3.274], [8.035, 6.886, 4.174], [0.029, 10.336, 10.681], [8.658, 0.947, 3.925]], "Hf": [[2.723, 9.13, 3.45], [3.862, 4.656, 1.606], [3.232, 3.947, 4.686], [5.333, 1.277, 4.412], [9.022, 4.012, 3.187], [9.721, 2.051, 0.624], [1.736, 9.012, 7.862], [7.29, 0.84, 9.491], [1.89, 5.242, 7.999], [10.007, 6.968, 6.921], [0.167, 3.466, 5.651], [2.155, 7.608, 0.52], [4.794, 10.153, 0.677], [10.348, 9.355, 4.37], [9.808, 10.732, 7.445], [7.134, 8.156, 8.867], [7.883, 9.82, 1.448], [7.287, 9.506, 5.621], [1.535, 1.868, 8.7], [7.157, 6.275, 0.992], [6.609, 2.705, 1.379]], "N": [[9.03, 10.659, 5.545], [4.896, 4.844, 5.492], [9.117, 7.821, 5.314], [8.999, 0.096, 10.616], [0.708, 5.604, 9.633], [9.274, 10.089, 2.864], [3.286, 8.809, 1.593], [6.459, 0.662, 0.904], [9.063, 2.713, 4.925], [0.505, 1.893, 6.98]], "O": [[1.911, 4.602, 6.044], [7.349, 3.973, 7.545], [3.064, 8.203, 9.434], [7.726, 5.168, 4.468], [0.517, 8.723, 0.277], [5.68, 1.511, 8.475], [3.466, 0.794, 0.5], [3.879, 2.178, 5.716], [10.576, 5.07, 4.04], [2.677, 5.392, 3.305], [10.318, 3.826, 1.536], [8.01, 8.206, 0.066], [7.588, 4.466, 1.846], [0.896, 6.217, 1.492], [3.899, 3.033, 2.949], [3.791, 0.214, 3.598], [6.998, 0.188, 3.91], [2.737, 0.375, 7.836], [10.271, 4.902, 7.074], [8.607, 1.664, 7.92], [8.555, 5.545, 10.524], [6.539, 7.838, 4.457], [6.081, 8.242, 7.148], [0.696, 9.843, 6.304], [5.268, 3.814, 0.495], [3.425, 6.048, 0.139], [8.28, 7.032, 2.448], [5.625, 10.612, 5.891], [0.617, 0.917, 0.962], [1.49, 2.595, 4.32], [8.504, 6.787, 8.258], [5.385, 6.158, 2.179], [0.009, 2.853, 9.764], [1.34, 7.075, 7.14], [6.037, 8.87, 1.885], [6.317, 2.872, 3.409], [4.042, 7.849, 4.141], [2.795, 3.403, 8.409], [1.264, 10.529, 3.78], [3.877, 5.905, 8.019], [5.916, 6.851, 9.883], [0.651, 10.674, 9.054], [1.071, 7.846, 3.741], [2.225, 3.662, 0.936], [10.313, 8.57, 8.228], [7.92, 2.65, 10.399], [6.402, 2.533, 5.795], [8.645, 2.053, 2.396], [5.788, 9.709, 9.653], [7.858, 9.941, 7.934], [3.333, 8.851, 6.676]], "Y": [[9.925, 7.188, 10.164], [4.583, 7.05, 6.088], [9.002, 4.225, 8.9], [4.728, 10.304, 7.772], [5.07, 3.419, 7.503], [2.335, 1.64, 2.131], [2.062, 0.835, 5.622]]}}, "structure_relaxed_by_dft": {"cubic_cell_side_angstrom": 10.723, "positions_angstrom": {"Al": [[6.37, 4.091, 4.759], [4.212, 6.755, 9.488], [0.807, 4.606, 0.474], [7.989, 2.605, 6.53], [5.397, 7.677, 3.037], [1.06, 6.11, 3.258], [8.034, 6.892, 4.166], [0.01, 10.316, 10.668], [8.657, 0.949, 3.926]], "Hf": [[2.735, 9.12, 3.469], [3.854, 4.645, 1.594], [3.238, 3.931, 4.666], [5.35, 1.282, 4.394], [9.013, 4.011, 3.188], [9.707, 2.044, 0.637], [1.724, 9.018, 7.86], [7.269, 0.822, 9.496], [1.869, 5.23, 7.981], [10.007, 6.954, 6.914], [0.188, 3.451, 5.644], [2.143, 7.609, 0.521], [4.783, 10.147, 0.678], [10.363, 9.357, 4.373], [9.788, 10.723, 7.449], [7.124, 8.142, 8.856], [7.871, 9.807, 1.493], [7.286, 9.494, 5.613], [1.545, 1.862, 8.733], [7.125, 6.276, 0.978], [6.606, 2.72, 1.371]], "N": [[9.014, 10.659, 5.545], [4.892, 4.84, 5.476], [9.102, 7.829, 5.319], [8.97, 0.079, 10.617], [0.691, 5.601, 9.618], [9.299, 10.111, 2.872], [3.261, 8.812, 1.597], [6.447, 0.665, 0.916], [9.063, 2.699, 4.925], [0.526, 1.9, 6.995]], "O": [[1.925, 4.604, 6.02], [7.354, 3.976, 7.526], [3.071, 8.211, 9.419], [7.734, 5.174, 4.459], [0.508, 8.711, 0.267], [5.68, 1.507, 8.453], [3.458, 0.803, 0.485], [3.893, 2.172, 5.709], [10.568, 5.076, 4.036], [2.676, 5.368, 3.284], [10.308, 3.815, 1.54], [7.983, 8.197, 0.059], [7.583, 4.48, 1.852], [0.894, 6.205, 1.479], [3.924, 3.006, 2.928], [3.81, 0.202, 3.585], [6.995, 0.165, 3.867], [2.732, 0.369, 7.867], [10.307, 4.893, 7.077], [8.599, 1.666, 7.93], [8.517, 5.531, 10.509], [6.53, 7.829, 4.457], [6.038, 8.246, 7.15], [0.68, 9.848, 6.306], [5.279, 3.84, 0.472], [3.411, 6.044, 0.141], [8.248, 7.075, 2.435], [5.64, 10.617, 5.882], [0.616, 0.905, 0.944], [1.511, 2.577, 4.322], [8.505, 6.778, 8.251], [5.369, 6.139, 2.173], [0.016, 2.869, 9.777], [1.354, 7.076, 7.126], [6.013, 8.849, 1.88], [6.338, 2.882, 3.411], [4.031, 7.795, 4.116], [2.786, 3.406, 8.401], [1.278, 10.531, 3.797], [3.856, 5.909, 8.012], [5.896, 6.853, 9.881], [0.63, 10.664, 9.042], [1.076, 7.833, 3.742], [2.219, 3.645, 0.931], [10.318, 8.548, 8.226], [7.918, 2.635, 10.402], [6.408, 2.526, 5.787], [8.626, 2.053, 2.398], [5.797, 9.717, 9.641], [7.855, 9.919, 7.934], [3.29, 8.914, 6.589]], "Y": [[9.903, 7.169, 10.169], [4.538, 7.05, 6.082], [8.992, 4.213, 8.896], [4.729, 10.295, 7.757], [5.059, 3.412, 7.494], [2.314, 1.623, 2.15], [2.1, 0.813, 5.642]]}}, "run_times": ["melt and quench on the learned potential PET-MAD-S 1.6 (with VASP's single points, to correct its pressure), 6 runs (98 to 103 atoms): 7,639 to 8,780 s each on 4 vCPUs (AMD EPYC).", "r²SCAN+rVV10 relaxation in VASP, 6 runs (98 to 103 atoms): 434 to 631 s each on 16 vCPUs (AMD EPYC).", "r²SCAN response to a field in VASP, 4 runs (98 to 103 atoms): 1,036 to 1,885 s each on 16 vCPUs (AMD EPYC, Intel Xeon).", "r²SCAN+rVV10 force constants in VASP, 4 runs (98 to 103 atoms): 532 to 926 s each on 16 vCPUs (AMD EPYC, Intel Xeon).", "r²SCAN+rVV10 elastic constants in VASP, 5 runs (98 to 103 atoms): 861 to 1,906 s each on 16 vCPUs (AMD EPYC).", "HSE06 levels in VASP, 4 runs (98 to 103 atoms): 138 to 345 s each on 16 vCPUs (AMD EPYC).", "r²SCAN optical spectrum in VASP, 4 runs (98 to 103 atoms): 654 to 877 s each on 16 vCPUs (AMD EPYC).", "r²SCAN+rVV10 elastic constants in VASP, with no result: 1,307 s on 16 vCPUs (AMD EPYC)."]}